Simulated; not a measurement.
{"material": "Au(111) on GeO₂(0001) (quartz structure)", "family": "metal films on oxides and halides", "design": {"metal": "Au(111)", "substrate": "GeO2(0001)"}, "interface": "Au(111) on GeO₂(0001) (quartz structure)", "metal_structure": "fcc", "model": "A clean film on a clean face, at 0 K. It is strained to a common cell with at least six of its atoms to a layer, and never to a smaller one or a multiple of that, even where the two lattices match, so it usually meets the face at many different sites. The work of adhesion is the work to part them, or twice the metal's surface energy if that is less. The contact angle follows from it by the Young–Dupré equation.", "method": "r²SCAN+rVV10 with PAW at 450 eV, in the DFT code. The learned potential PET-MAD searched for the face's reconstruction and the film's placing, and DFT relaxed the lowest that it found, with the ceramic's lower half held and the film's outer layers rigid. There is no dipole correction. Each material's crystal and surface energy, and an insulator's band edges, were calculated once beforehand, and aren't among this design's timed runs.", "check_against_measurements": {"summary": "The work of adhesion was compared with published wetting, mostly read at second hand (Harding 1970, Ogino 1973, Li 1992, Gladkikh 2015, and others). Nearly all is of liquid drops, whose works were divided by 0.78, the median ratio of the liquids' measured tensions to the calculated surface energies. On 46 pairs, changes were 0.73 J/m² off, against 0.84 for predicting none, but changes of substrate alone were no better than predicting none, and Fe, Co and Ni on silica came out about 1 J/m² too low. So the least change is supported only for a change of metal. A single contact angle, fitted to all pairs, does better, at 0.60. Pairs that reacted in the laboratory were left out, though some are allowed here, such as Ti on MgO. The angle was not scored, and the height and the barrier are unchecked. Three pairs that were found later, on Y₂O₃ and BaTiO₃, were missed by 0.4 to 0.6 J/m², and leave those figures nearly as they are. Only 16 of the listed crystals were compared, so the rest are unchecked, as are films of Sb, Bi and compounds.", "properties": {"work of adhesion": {"bar": "missed, with an error in a change of 0.73 J/m² where at most 0.45 was allowed, and 73% of signs right where 80% were needed", "least_change_taken_as_resolved": "0.8 J/m²"}}, "failed": {"a work of adhesion's change between two substrates": "an error in a change of 0.68 J/m², against a bar of 0.45 and 0.60 for predicting no change"}}, "warnings": ["A barrier below about 1 eV may be no barrier at all, since r²SCAN's Fermi level stops near its own conduction edge, which lies up to 0.8 eV below HSE06's."], "work_of_adhesion_J_per_m2": 0.42, "work_to_part_J_per_m2": 0.42, "work_to_part_before_sides_relax_J_per_m2": 0.43, "work_to_part_by_PET_MAD_J_per_m2": 0.07, "given_back_as_sides_relax_J_per_m2": {"film": 0.0, "ceramic": 0.0}, "contact_angle_degrees": 131, "metal_surface_energy_J_per_m2": 1.22, "ceramic_surface_energy_mean_of_both_faces_J_per_m2": 1.03, "first_layer_above_highest_ceramic_atom_angstrom": 2.98, "first_layer_to_nearest_ceramic_atom": {"Au–O": {"least_angstrom": 2.98, "mean_angstrom": 3.18, "film_atoms": 17, "film_atoms_near_the_least": 15, "near_means_within_angstrom": 0.35}, "Au–Ge": {"least_angstrom": 3.75, "mean_angstrom": 3.94, "film_atoms": 17, "film_atoms_near_the_least": 15, "near_means_within_angstrom": 0.35}}, "in_the_top_angstrom_of_a_cell_of_the_bare_face": "3 O and 2 Ge", "area_angstrom2": 126.0, "film_principal_strains": [0.0682, -0.0471], "angle_as_laid_between_film_shortest_in_plane_bond_and_face_shortest_repeat_degrees": 24.5, "k_mesh": [5, 1, 1], "electron_barrier_with_HSE06_edges_eV": 0.72, "ceramic_HSE06_gap_on_its_mesh_eV": 5.49, "barrier_range_over_the_middle_atoms_eV": 0.14, "barrier_definition": "The bulk's HSE06 conduction edge, lined up on the electrostatic potential at the slab's middle atoms, less the slab's r²SCAN+rVV10 Fermi level. The range is the span of those atoms' line-ups. That span is between single sites of a thin, relaxed slab, and isn't the mean's error. In 173 test designs the innermost atoms alone moved the mean by at most about 0.25 eV.", "bulk_HSE06_and_r2SCAN_edges_seconds_on_16_CPUs": 22, "structure_relaxed_by_PET_MAD": {"cell_angstrom": [[-2.462, 4.264, 0.0], [-22.157, -12.792, 0.0], [0.0, 0.0, 35.698]], "elements": ["O", "O", "O", "O", "O", "O", "Ge", "Ge", "Ge", "Ge", "Ge", "Ge", "O", "O", "O", "O", "O", "O", "O", "O", "O", "O", "O", "O", "Ge", "Ge", "Ge", "Ge", "Ge", "Ge", "O", "O", "O", "O", "O", "O", "O", "O", "O", "O", "O", "O", "Ge", "Ge", "Ge", "Ge", "Ge", "Ge", "O", "O", "O", "O", "O", "O", "O", "O", "O", "O", "O", "O", "Ge", "Ge", "Ge", "Ge", "Ge", "Ge", "O", "O", "O", "O", "O", "O", "O", "O", "O", "O", "O", "O", "Ge", "Ge", "Ge", "Ge", "Ge", "Ge", "O", "O", "O", "O", "O", "O", "O", "O", "O", "O", "O", "O", "Ge", "Ge", "Ge", "Ge", "Ge", "Ge", "O", "O", "O", "O", "O", "O", "O", "O", "O", "O", "O", "O", "Ge", "Ge", "Ge", "Ge", "Ge", "Ge", "O", "O", "O", "O", "O", "O", "O", "O", "O", "O", "O", "O", "Ge", "Ge", "Ge", "Ge", "Ge", "Ge", "O", "O", "O", "O", "O", "O", "O", "O", "O", "O", "O", "O", "Ge", "Ge", "Ge", "Ge", "Ge", "Ge", "O", "O", "O", "O", "O", "O", "Au", "Au", "Au", "Au", "Au", "Au", "Au", "Au", "Au", "Au", "Au", "Au", "Au", "Au", "Au", "Au", "Au", "Au", "Au", "Au", "Au", "Au", "Au", "Au", "Au", "Au", "Au", "Au", "Au", "Au", "Au", "Au", "Au", "Au", "Au", "Au", "Au", "Au", "Au", "Au", "Au", "Au", "Au", "Au", "Au", "Au", "Au", "Au", "Au", "Au", "Au", "Au", "Au", "Au", "Au", "Au", "Au", "Au", "Au", "Au", "Au", "Au", "Au", "Au", "Au", "Au", "Au", "Au"], "positions_angstrom": [[-19.198, -6.284, 5.597], [-21.66, -10.548, 5.597], [-11.812, -2.02, 5.597], [-14.274, -6.284, 5.597], [-4.427, 2.244, 5.597], [-6.889, -2.02, 5.597], [-15.956, -9.1, 6.151], [-20.88, -9.1, 6.151], [-8.571, -4.836, 6.151], [-13.495, -4.836, 6.151], [-1.185, -0.572, 6.151], [-6.109, -0.572, 6.151], [-19.226, -9.093, 5.665], [-24.15, -9.093, 5.665], [-11.84, -4.829, 5.665], [-16.764, -4.829, 5.665], [-4.454, -0.565, 5.665], [-9.378, -0.565, 5.665], [-16.806, -7.739, 5.5], [-21.73, -7.739, 5.5], [-9.421, -3.475, 5.5], [-14.345, -3.475, 5.5], [-2.035, 0.789, 5.5], [-6.959, 0.789, 5.5], [-18.388, -7.676, 6.218], [-20.85, -11.94, 6.218], [-11.003, -3.412, 6.218], [-13.464, -7.676, 6.218], [-3.617, 0.853, 6.218], [-6.079, -3.412, 6.218], [-15.974, -9.071, 7.902], [-20.898, -9.071, 7.902], [-8.588, -4.806, 7.902], [-13.512, -4.806, 7.902], [-1.203, -0.542, 7.902], [-6.127, -0.542, 7.902], [-18.329, -7.591, 7.98], [-20.791, -11.855, 7.98], [-10.943, -3.327, 7.98], [-13.405, -7.591, 7.98], [-3.558, 0.937, 7.98], [-6.02, -3.327, 7.98], [-17.338, -8.69, 8.916], [-22.262, -8.69, 8.916], [-9.952, -4.426, 8.916], [-14.876, -4.426, 8.916], [-2.567, -0.162, 8.916], [-7.49, -0.162, 8.916], [-18.383, -10.022, 9.336], [-23.307, -10.022, 9.336], [-10.998, -5.758, 9.336], [-15.921, -5.758, 9.336], [-3.612, -1.494, 9.336], [-8.536, -1.494, 9.336], [-16.645, -8.183, 10.434], [-21.569, -8.183, 10.434], [-9.259, -3.919, 10.434], [-14.183, -3.919, 10.434], [-1.874, 0.345, 10.434], [-6.797, 0.345, 10.434], [-15.878, -6.671, 10.822], [-20.801, -6.671, 10.822], [-8.492, -2.407, 10.822], [-13.416, -2.407, 10.822], [-1.106, 1.858, 10.822], [-6.03, 1.858, 10.822], [-19.141, -6.887, 11.302], [-21.603, -11.151, 11.302], [-11.755, -2.623, 11.302], [-14.217, -6.887, 11.302], [-4.37, 1.641, 11.302], [-6.831, -2.623, 11.302], [-16.679, -5.936, 12.193], [-19.141, -10.2, 12.193], [-9.293, -1.672, 12.193], [-11.755, -5.936, 12.193], [-1.908, 2.592, 12.193], [-4.37, -1.672, 12.193], [-18.334, -6.17, 12.684], [-20.796, -10.434, 12.684], [-10.948, -1.906, 12.684], [-13.41, -6.17, 12.684], [-3.562, 2.358, 12.684], [-6.024, -1.906, 12.684], [-16.416, -8.875, 13.249], [-21.342, -8.874, 13.244], [-9.03, -4.613, 13.259], [-13.951, -4.612, 13.256], [-1.652, -0.348, 13.244], [-6.573, -0.349, 13.253], [-18.522, -7.229, 14.077], [-20.986, -11.491, 14.077], [-11.141, -2.969, 14.073], [-13.599, -7.232, 14.075], [-3.757, 1.301, 14.075], [-6.22, -2.967, 14.073], [-17.494, -8.537, 14.577], [-22.421, -8.538, 14.571], [-10.109, -4.27, 14.585], [-15.03, -4.271, 14.583], [-2.73, -0.01, 14.572], [-7.652, -0.007, 14.58], [-18.412, -9.964, 14.991], [-23.346, -9.961, 14.98], [-11.028, -5.694, 15.01], [-15.944, -5.699, 15.003], [-3.661, -1.428, 14.989], [-8.578, -1.426, 15.004], [-16.731, -8.109, 16.098], [-21.653, -8.114, 16.09], [-9.359, -3.828, 16.109], [-14.278, -3.834, 16.107], [-1.961, 0.418, 16.088], [-6.894, 0.43, 16.1], [-16.08, -6.546, 16.507], [-21.0, -6.551, 16.494], [-8.719, -2.261, 16.516], [-13.633, -2.269, 16.518], [-1.313, 1.984, 16.485], [-6.253, 1.999, 16.5], [-19.572, -6.876, 17.47], [-22.035, -11.115, 17.455], [-12.214, -2.59, 17.508], [-14.66, -6.875, 17.493], [-4.821, 1.7, 17.476], [-7.295, -2.569, 17.501], [-17.082, -5.559, 17.552], [-19.536, -9.831, 17.543], [-9.735, -1.277, 17.551], [-12.181, -5.546, 17.556], [-2.32, 2.964, 17.528], [-4.806, -1.284, 17.536], [-19.619, -7.022, 19.211], [-22.09, -11.251, 19.197], [-12.253, -2.712, 19.251], [-14.7, -7.014, 19.235], [-4.87, 1.582, 19.219], [-7.337, -2.68, 19.245], [-18.008, -9.968, 19.975], [-22.94, -9.929, 19.954], [-10.646, -5.647, 19.991], [-15.554, -5.69, 19.988], [-3.262, -1.356, 19.963], [-8.193, -1.351, 19.981], [-20.413, -8.455, 19.801], [-0.737, 0.108, 19.771], [-13.041, -4.15, 19.838], [-15.488, -8.45, 19.827], [-5.674, 0.145, 19.787], [-8.131, -4.12, 19.822], [-19.598, -9.888, 19.279], [-2.376, 2.939, 19.265], [-12.238, -5.583, 19.293], [-17.144, -5.618, 19.288], [-4.855, -1.289, 19.274], [-9.786, -1.29, 19.288], [-20.48, -11.278, 19.835], [-3.261, 1.562, 19.855], [-13.087, -6.99, 19.863], [-18.005, -7.023, 19.84], [-5.726, -2.671, 19.878], [-10.641, -2.685, 19.882], [-25.333, -10.028, 23.073], [-25.334, -7.011, 23.073], [-22.87, -8.252, 23.058], [-27.795, -11.801, 23.07], [-27.792, -8.78, 23.057], [-30.254, -13.552, 23.055], [-30.259, -10.55, 23.07], [-32.72, -15.305, 23.055], [-32.722, -12.303, 23.056], [-35.183, -17.041, 23.048], [-35.179, -14.035, 23.048], [-40.104, -14.515, 23.054], [-37.643, -15.78, 23.05], [-42.567, -16.268, 23.056], [-40.106, -17.52, 23.06], [-45.032, -18.029, 23.069], [-42.569, -19.28, 23.068], [-26.127, -8.529, 25.46], [-23.661, -9.775, 25.461], [-23.661, -6.764, 25.46], [-28.59, -10.29, 25.459], [-26.128, -11.545, 25.459], [-31.056, -12.056, 25.457], [-28.594, -13.308, 25.459], [-33.517, -13.808, 25.454], [-33.516, -10.799, 25.454], [-35.975, -15.551, 25.451], [-35.977, -12.549, 25.453], [-38.433, -17.297, 25.455], [-38.435, -14.292, 25.452], [-40.893, -19.049, 25.456], [-40.894, -16.039, 25.455], [-43.355, -20.806, 25.46], [-43.353, -17.793, 25.459], [-26.919, -7.048, 27.83], [-24.457, -8.302, 27.83], [-21.995, -9.556, 27.83], [-29.381, -8.804, 27.83], [-26.919, -10.058, 27.83], [-31.843, -10.56, 27.83], [-29.381, -11.814, 27.83], [-34.305, -12.316, 27.83], [-31.843, -13.57, 27.83], [-36.767, -14.071, 27.83], [-34.305, -15.326, 27.83], [-39.228, -15.827, 27.83], [-36.767, -17.081, 27.83], [-41.69, -17.583, 27.83], [-39.228, -18.837, 27.83], [-44.152, -19.339, 27.83], [-41.69, -20.593, 27.83], [-25.278, -9.891, 30.198], [-25.278, -6.881, 30.198], [-22.816, -8.135, 30.198], [-27.74, -11.647, 30.198], [-27.74, -8.637, 30.198], [-30.202, -13.402, 30.198], [-30.202, -10.393, 30.198], [-32.664, -15.158, 30.198], [-32.664, -12.148, 30.198], [-35.125, -16.914, 30.198], [-35.125, -13.904, 30.198], [-40.049, -14.406, 30.198], [-37.587, -15.66, 30.198], [-42.511, -16.162, 30.198], [-40.049, -17.416, 30.198], [-44.973, -17.917, 30.198], [-42.511, -19.172, 30.198]]}, "structure_relaxed_by_DFT": {"cell_angstrom": [[-2.462, 4.264, 0.0], [-22.157, -12.792, 0.0], [0.0, 0.0, 35.698]], "elements": ["O", "O", "O", "O", "O", "O", "Ge", "Ge", "Ge", "Ge", "Ge", "Ge", "O", "O", "O", "O", "O", "O", "O", "O", "O", "O", "O", "O", "Ge", "Ge", "Ge", "Ge", "Ge", "Ge", "O", "O", "O", "O", "O", "O", "O", "O", "O", "O", "O", "O", "Ge", "Ge", "Ge", "Ge", "Ge", "Ge", "O", "O", "O", "O", "O", "O", "O", "O", "O", "O", "O", "O", "Ge", "Ge", "Ge", "Ge", "Ge", "Ge", "O", "O", "O", "O", "O", "O", "O", "O", "O", "O", "O", "O", "Ge", "Ge", "Ge", "Ge", "Ge", "Ge", "O", "O", "O", "O", "O", "O", "O", "O", "O", "O", "O", "O", "Ge", "Ge", "Ge", "Ge", "Ge", "Ge", "O", "O", "O", "O", "O", "O", "O", "O", "O", "O", "O", "O", "Ge", "Ge", "Ge", "Ge", "Ge", "Ge", "O", "O", "O", "O", "O", "O", "O", "O", "O", "O", "O", "O", "Ge", "Ge", "Ge", "Ge", "Ge", "Ge", "O", "O", "O", "O", "O", "O", "O", "O", "O", "O", "O", "O", "Ge", "Ge", "Ge", "Ge", "Ge", "Ge", "O", "O", "O", "O", "O", "O", "Au", "Au", "Au", "Au", "Au", "Au", "Au", "Au", "Au", "Au", "Au", "Au", "Au", "Au", "Au", "Au", "Au", "Au", "Au", "Au", "Au", "Au", "Au", "Au", "Au", "Au", "Au", "Au", "Au", "Au", "Au", "Au", "Au", "Au", "Au", "Au", "Au", "Au", "Au", "Au", "Au", "Au", "Au", "Au", "Au", "Au", "Au", "Au", "Au", "Au", "Au", "Au", "Au", "Au", "Au", "Au", "Au", "Au", "Au", "Au", "Au", "Au", "Au", "Au", "Au", "Au", "Au", "Au"], "positions_angstrom": [[-19.198, -6.284, 5.597], [-21.66, -10.548, 5.597], [-11.812, -2.02, 5.597], [-14.274, -6.284, 5.597], [-4.427, 2.244, 5.597], [-6.889, -2.02, 5.597], [-15.956, -9.1, 6.151], [-20.88, -9.1, 6.151], [-8.571, -4.836, 6.151], [-13.495, -4.836, 6.151], [-1.185, -0.572, 6.151], [-6.109, -0.572, 6.151], [-19.226, -9.093, 5.665], [-24.15, -9.093, 5.665], [-11.84, -4.829, 5.665], [-16.764, -4.829, 5.665], [-4.454, -0.565, 5.665], [-9.378, -0.565, 5.665], [-16.806, -7.739, 5.5], [-21.73, -7.739, 5.5], [-9.421, -3.475, 5.5], [-14.345, -3.475, 5.5], [-2.035, 0.789, 5.5], [-6.959, 0.789, 5.5], [-18.388, -7.676, 6.218], [-20.85, -11.94, 6.218], [-11.003, -3.412, 6.218], [-13.464, -7.676, 6.218], [-3.617, 0.853, 6.218], [-6.079, -3.412, 6.218], [-15.974, -9.071, 7.902], [-20.898, -9.071, 7.902], [-8.588, -4.806, 7.902], [-13.512, -4.806, 7.902], [-1.203, -0.542, 7.902], [-6.127, -0.542, 7.902], [-18.329, -7.591, 7.98], [-20.791, -11.855, 7.98], [-10.943, -3.327, 7.98], [-13.405, -7.591, 7.98], [-3.558, 0.937, 7.98], [-6.02, -3.327, 7.98], [-17.338, -8.69, 8.916], [-22.262, -8.69, 8.916], [-9.952, -4.426, 8.916], [-14.876, -4.426, 8.916], [-2.567, -0.162, 8.916], [-7.49, -0.162, 8.916], [-18.383, -10.022, 9.336], [-23.307, -10.022, 9.336], [-10.998, -5.758, 9.336], [-15.921, -5.758, 9.336], [-3.612, -1.494, 9.336], [-8.536, -1.494, 9.336], [-16.645, -8.183, 10.434], [-21.569, -8.183, 10.434], [-9.259, -3.919, 10.434], [-14.183, -3.919, 10.434], [-1.874, 0.345, 10.434], [-6.797, 0.345, 10.434], [-15.878, -6.671, 10.822], [-20.801, -6.671, 10.822], [-8.492, -2.407, 10.822], [-13.416, -2.407, 10.822], [-1.106, 1.858, 10.822], [-6.03, 1.858, 10.822], [-19.141, -6.887, 11.302], [-21.603, -11.151, 11.302], [-11.755, -2.623, 11.302], [-14.217, -6.887, 11.302], [-4.37, 1.641, 11.302], [-6.831, -2.623, 11.302], [-16.679, -5.936, 12.193], [-19.141, -10.2, 12.193], [-9.293, -1.672, 12.193], [-11.755, -5.936, 12.193], [-1.908, 2.592, 12.193], [-4.37, -1.672, 12.193], [-18.334, -6.17, 12.684], [-20.796, -10.434, 12.684], [-10.948, -1.906, 12.684], [-13.41, -6.17, 12.684], [-3.562, 2.358, 12.684], [-6.024, -1.906, 12.684], [-16.421, -8.872, 13.229], [-21.347, -8.872, 13.227], [-9.037, -4.609, 13.234], [-13.959, -4.608, 13.232], [-1.654, -0.344, 13.228], [-6.577, -0.345, 13.232], [-18.534, -7.236, 14.062], [-20.997, -11.5, 14.062], [-11.151, -2.974, 14.061], [-13.61, -7.237, 14.062], [-3.766, 1.291, 14.06], [-6.229, -2.974, 14.06], [-17.504, -8.546, 14.564], [-22.43, -8.547, 14.562], [-10.119, -4.28, 14.568], [-15.041, -4.281, 14.567], [-2.736, -0.018, 14.563], [-7.659, -0.016, 14.566], [-18.424, -9.975, 14.951], [-23.353, -9.973, 14.948], [-11.04, -5.707, 14.962], [-15.96, -5.71, 14.957], [-3.662, -1.442, 14.952], [-8.583, -1.442, 14.959], [-16.718, -8.118, 16.063], [-21.641, -8.12, 16.059], [-9.34, -3.846, 16.069], [-14.26, -3.85, 16.068], [-1.95, 0.412, 16.06], [-6.878, 0.417, 16.066], [-16.067, -6.554, 16.476], [-20.989, -6.555, 16.47], [-8.693, -2.278, 16.482], [-13.612, -2.283, 16.482], [-1.299, 1.978, 16.469], [-6.23, 1.985, 16.476], [-19.537, -6.872, 17.401], [-22.002, -11.123, 17.398], [-12.166, -2.599, 17.423], [-14.619, -6.872, 17.413], [-4.78, 1.679, 17.409], [-7.246, -2.588, 17.421], [-17.064, -5.558, 17.502], [-19.523, -9.826, 17.497], [-9.7, -1.285, 17.501], [-12.152, -5.553, 17.506], [-2.3, 2.97, 17.492], [-4.775, -1.287, 17.495], [-19.578, -6.975, 19.157], [-22.045, -11.219, 19.154], [-12.202, -2.692, 19.18], [-14.658, -6.974, 19.169], [-4.818, 1.593, 19.166], [-7.282, -2.672, 19.179], [-17.951, -9.897, 19.887], [-22.881, -9.875, 19.88], [-10.582, -5.611, 19.901], [-15.496, -5.63, 19.896], [-3.197, -1.325, 19.886], [-8.125, -1.326, 19.895], [-20.394, -8.403, 19.716], [-0.71, 0.144, 19.706], [-13.015, -4.124, 19.741], [-15.47, -8.404, 19.731], [-5.64, 0.162, 19.717], [-8.1, -4.106, 19.732], [-19.563, -9.841, 19.246], [-2.336, 2.971, 19.241], [-12.192, -5.562, 19.254], [-17.106, -5.578, 19.251], [-4.807, -1.275, 19.244], [-9.734, -1.279, 19.25], [-20.431, -11.248, 19.776], [-3.205, 1.569, 19.786], [-13.044, -6.978, 19.791], [-17.964, -6.993, 19.777], [-5.669, -2.681, 19.798], [-10.588, -2.691, 19.8], [-25.362, -10.027, 22.882], [-25.37, -7.023, 22.883], [-22.907, -8.266, 22.871], [-27.824, -11.794, 22.881], [-27.822, -8.774, 22.872], [-30.279, -13.539, 22.875], [-30.28, -10.532, 22.883], [-32.744, -15.294, 22.88], [-32.745, -12.291, 22.877], [-35.215, -17.045, 22.877], [-35.209, -14.034, 22.88], [-40.144, -14.53, 22.884], [-37.678, -15.786, 22.876], [-42.607, -16.285, 22.873], [-40.146, -17.54, 22.879], [-45.068, -18.047, 22.882], [-42.609, -19.3, 22.886], [-26.142, -8.531, 25.232], [-23.676, -9.779, 25.231], [-23.679, -6.77, 25.231], [-28.598, -10.286, 25.229], [-26.138, -11.542, 25.23], [-31.061, -12.045, 25.229], [-28.601, -13.3, 25.232], [-33.526, -13.796, 25.23], [-33.523, -10.788, 25.227], [-35.989, -15.548, 25.227], [-35.988, -12.539, 25.229], [-38.451, -17.298, 25.23], [-38.452, -14.292, 25.229], [-40.914, -19.056, 25.23], [-40.916, -16.047, 25.228], [-43.377, -20.816, 25.231], [-43.374, -17.799, 25.231], [-26.905, -7.05, 27.556], [-24.443, -8.304, 27.556], [-21.981, -9.558, 27.556], [-29.367, -8.806, 27.556], [-26.905, -10.06, 27.556], [-31.828, -10.561, 27.556], [-29.367, -11.816, 27.556], [-34.29, -12.317, 27.556], [-31.828, -13.571, 27.556], [-36.752, -14.073, 27.556], [-34.29, -15.327, 27.556], [-39.214, -15.829, 27.556], [-36.752, -17.083, 27.556], [-41.676, -17.584, 27.556], [-39.214, -18.839, 27.556], [-44.138, -19.34, 27.556], [-41.676, -20.594, 27.556], [-25.264, -9.892, 29.923], [-25.264, -6.882, 29.923], [-22.802, -8.137, 29.923], [-27.725, -11.648, 29.923], [-27.725, -8.638, 29.923], [-30.187, -13.404, 29.923], [-30.187, -10.394, 29.923], [-32.649, -15.16, 29.923], [-32.649, -12.15, 29.923], [-35.111, -16.916, 29.923], [-35.111, -13.906, 29.923], [-40.035, -14.407, 29.923], [-37.573, -15.662, 29.923], [-42.497, -16.163, 29.923], [-40.035, -17.417, 29.923], [-44.959, -17.919, 29.923], [-42.497, -19.173, 29.923]]}, "run_times": ["search of a film's placings with PET-MAD (230 atoms): 116 s on 16 vCPUs (AMD EPYC).", "r²SCAN+rVV10 relaxation of a slab, 5 runs (68 to 230 atoms): 82 to 911 s each on 16 vCPUs (AMD EPYC, Intel Xeon).", "r²SCAN+rVV10 levels of a slab (230 atoms): 407 s on 16 vCPUs (Intel Xeon)."]}